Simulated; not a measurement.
{"formula": "SnP2Se3S3", "space_group": "R3", "property": "Pockels effect", "method": {"name": "r²SCAN perturbation theory for χ⁽²⁾, the Raman tensors and the Born charges, and r²SCAN+rVV10 finite displacements for the vibrations at Γ, in a clamped cell at 0 K and at low optical frequency", "program": "The DFT code, with our own scripts for combining those by Veithen, Gonze and Ghosez's formula", "known_error": "In our tests on three crystals whose gaps in r²SCAN are under 1.5 eV, CdSe's r was 0.9 times the measured one, GaAs's 1.4 times, and CuCl's had the wrong sign."}, "notes": ["r is in Voigt's notation, with x along a and z along c. Symmetry gives the entries that aren't listed, and all change sign in the inverted crystal.", "Each largest value is over all polarisations of the light and directions of the field. The field's sense, which isn't given, is the one that makes r positive, and its parts' signs follow that.", "A field E changes the refractive index n by −n³rE/2.", "Where a cation has a lone pair, as Pb, Bi and Sn can, r²SCAN can greatly overstate the polar distortion, as it did in PbTiO₃ and Sn₂P₂S₆.", "The values leave out spin–orbit coupling."], "caution": "The crystal's structure or ground state is in some doubt; see the notes after the results.", "structure": {"cell": {"a": 6.201, "c": 19.851}, "sites": [["Sn", "3a", 0, 0, 0], ["P", "3a", 0, 0, 0.2784], ["P", "3a", 0, 0, 0.3908], ["Se", "9b", 0.002, 0.3275, 0.7542], ["S", "9b", 0.0284, 0.6873, 0.917]], "relaxed_in": "r²SCAN+rVV10", "starting_structure": "a calculated one, made by putting other elements into a structure from the Materials Project or the Crystallography Open Database and relaxing it with the learned potential PET-OMat"}, "values": {"largest_r_pm_per_V": 4.15, "largest_n3r_pm_per_V": 91.4, "largest_n3r_over_the_permittivity_along_the_field_pm_per_V": 8.48, "of_the_largest_r": {"light_polarised": "along c", "field": "along c", "electrons_part_pm_per_V": 4.31, "ions_part_pm_per_V": -0.17, "clamped_permittivity_along_the_field": 5.84, "vibrations_that_give_most": [{"frequency_cm-1": 188, "part_pm_per_V": 1.29, "kinetic_energy": "62% on Se, 21% on S and 13% on Sn"}, {"frequency_cm-1": 236, "part_pm_per_V": -0.79, "kinetic_energy": "63% on Se and 22% on S"}, {"frequency_cm-1": 112, "part_pm_per_V": -0.73, "kinetic_energy": "58% on S, 20% on Se, 12% on Sn and 11% on P"}]}, "of_the_largest_n3r": {"light_polarised": "along a", "field": "at θ = 84° from z and φ = 118° from x", "refractive_index": 2.915, "r_pm_per_V": 3.68, "electrons_part_pm_per_V": 3.83, "ions_part_pm_per_V": -0.14, "vibrations_that_give_most": [{"frequency_cm-1": 167, "part_pm_per_V": 0.67, "kinetic_energy": "69% on Se and 21% on S"}, {"frequency_cm-1": 131, "part_pm_per_V": -0.62, "kinetic_energy": "41% on Sn and 41% on Se"}]}, "r_pm_per_V": {"r33": 4.15, "r22": -3.22, "r11": -1.75, "r13": 0.37, "r51": 0.13, "r41": 0.12}, "electrons_parts_pm_per_V": {"r33": 4.31, "r22": -3.24, "r11": -2.13, "r13": -0.21, "r51": -0.35, "r41": 0.0}, "ions_parts_pm_per_V": {"r33": -0.17, "r22": 0.02, "r11": 0.39, "r13": 0.58, "r51": 0.48, "r41": 0.12}, "refractive_indices_for_light_polarised": {"across c": 2.915, "along c": 2.286}}, "ground_state": {"method": "r²SCAN+rVV10", "program": "dft", "energy_above_hull_meV_per_atom": 8, "magnetic_order": "none"}, "notes_on_the_results": {"notes": ["The electrons' response keeps r²SCAN's own gap, which is about 1.2 eV on its k-mesh, though a mesh can miss the band edges. The cell is clamped, as above its acoustic resonances, so the part that a piezoelectric strain adds is left out.", "The ratio of n³r to the clamped permittivity along the field is largest for about the same light and field as r.", "The remaining notes are on the crystal's structure and ground state.", "At its size, the gap in r²SCAN+rVV10 is typically 20 to 40% too narrow, by our tests, and can be under half the real one."]}, "run_times": {"this_property": ["r²SCAN DFPT Raman tensors and χ⁽²⁾ with their ground state (9 atoms, 4×4×4 k-mesh, 8×8×8 k-mesh for the density and further k-points of its own for the field's response): 9.9 min on 16 vCPUs (AMD EPYC).", "r²SCAN+rVV10 finite-difference Γ-point phonons with their ground state (9 atoms, 100 k-points): 84 s on 16 vCPUs (AMD EPYC).", "r²SCAN DFPT permittivity and Born charges with their ground state (9 atoms, 100 k-points, further k-points of its own for the field's response): 6.2 min on 4 vCPUs (AMD EPYC 7R32).", "Together these used 3.4 vCPU-hours."]}}